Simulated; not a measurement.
{"formula": "Cs2KPmCl6", "space_group": "P2_1/c", "property": "band gap", "method": {"name": "HSE06, without phonons or spin–orbit coupling", "program": "our DFT code"}, "notes": ["HSE06's band edges were sought on its k-mesh, at points where the ground state's bands lie at or near their edges, and where its own levels pointed to a narrower gap. So a place that symmetry doesn't fix is usually taken from those bands, and is only rough.", "Real 4f levels can lie within the gap, and absorb light below it.", "Coordinates of k are in the reciprocal axes of the conventional cell.", "The remaining notes are on the crystal's structure and ground state.", "Pm is calculated as trivalent, with its 4f electrons held in the core, so their moment and levels are left out. Its PAW file is pslibrary's, regenerated with an added f projector that was set by agreement with VASP."], "caution": "The crystal's structure or ground state is in some doubt; see the notes after the results.", "structure": {"cell": {"a": 7.722, "b": 8.034, "c": 13.579, "beta": 124.34}, "sites": [["Cs", "4e", 0.2344, 0.0561, 0.7505], ["K", "2a", 0, 0, 0], ["Pm", "2d", 0.5, 0, 0.5], ["Cl", "4e", 0.1776, 0.1871, 0.4652], ["Cl", "4e", 0.2793, 0.7176, 0.4647], ["Cl", "4e", 0.3316, 0.013, 0.2631]], "relaxed_in": "r²SCAN+rVV10", "starting_structure": "a calculated one from the Alexandria database"}, "values": {"band_gap_eV": 6.61, "gap_type": "indirect", "valence_top_at": "zone-boundary point k = (0.5, 0.5, −0.5)", "conduction_bottom_at": "Γ", "least_direct_gap_eV": 6.65, "least_direct_gap_at": "near k = (0.11, 0, −0.09)"}, "ground_state": {"method": "r²SCAN+rVV10", "program": "our DFT code", "energy_above_hull_meV_per_atom": 10, "band_gap_eV": 5.71, "magnetic_order_without_4f_moments": "none"}, "notes_on_the_results": {"notes": ["The remaining notes are on the crystal's structure and ground state.", "Learned potentials relaxed some other structures of this formula and put them higher, and DFT didn't calculate them, so one may still be lower."], "on_the_method": {"known_error": "In our tests on 19 halides to which it gave over 6 eV, HSE06 was 2 eV narrower than the measured gap on average."}}, "run_times": {"this_property": ["Our DFT code, HSE06 single point with band energies (20 atoms, 8 k-points, bands at 6 k-points): 6.1 min on 16 vCPUs (Intel Xeon)."]}}